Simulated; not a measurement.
{"material": "amorphous Hf₄₆Ti₂₉Al₁₄Si₁₁ oxide", "family": "amorphous high-κ oxides", "design": {"base": "Hf", "second": "Al", "second_percent": 14, "third": "Si", "third_percent": 11, "fourth": "Ti", "fourth_percent": 29, "nitrogen": 0}, "nominal_atomic_percent": {"Al": 4.78, "Hf": 15.7, "O": 65.87, "Si": 3.75, "Ti": 9.9}, "method": "One cell of this glass, which learned potentials quenched from the melt and DFT then relaxed. One cell's values scatter about the glass's. Springs kept the hot anions from pairing. So fast a quench leaves more disorder than a real glass has, and the composition may really crystallise or unmix. VASP then calculated the cells in r²SCAN+rVV10 at one k-point, without spin. A cell counts as relaxed if no force is over 0.15 eV/Å. A learned potential proposes how the ions follow a strain or a field, and directions in which it slides are pinned. That can leave one cell's modulus a fifth too high. The moduli are Voigt's averages, an upper bound. Neighbours are counted within 1.32 times the cation's usual distance to its three nearest anions, and their means are over the cations. The mean bond length averages each kind of bond's median. The formation energy is from the elements' crystals and molecules, whose runs had their own cutoff and k-meshes, with no correction. The electrons' responses are plain r²SCAN's. The spectrum is of independent electrons on a finer mesh, with the empty bands raised by HSE06's shift. Tauc's line is fitted where α is 30,000 to 200,000 per cm, and no gap is given where it ends well below the cells' lowest transitions. The index is at 633 nm, from ε∞ in a finite field, with that spectrum's dispersion.", "check_against_measurements": {"summary": "Against measurements on dense films and bulk glasses of oxides and oxynitrides, this method's mean error, and its root-mean-square error in a change, were: density 1% low and 5% (45 cases); Young's modulus 18% low and 21% (29 cases); index 1% high and 3% (34 cases); dielectric constant κ 3% low and 37% (76 cases); Tauc gap 13% low and 23% (31 cases, and 1 with no value). Over amorphous materials of all sorts, they were 1% high and 2% for 50 bond lengths, and 1% high and 13% for 53 coordination numbers. No formation energy or thermal conductivity was compared.", "properties": {"density": {"bar": "met", "least_change_taken_as_resolved": "12%"}, "Young's modulus": {"bar": "missed, with an error in a change of 21% (23% among films), against a bar of 11% and 64% for predicting no change", "least_change_taken_as_resolved": "26%"}, "refractive index": {"bar": "missed, with an error in a change of 4.1% among films, against a bar of 3.5% and 19% for predicting no change", "least_change_taken_as_resolved": "7%"}, "dielectric constant κ": {"bar": "missed, with an error in a change of 37% (45% among films), against a bar of 15% and 90% for predicting no change", "least_change_taken_as_resolved": "57%"}, "Tauc gap": {"bar": "missed, with an error in a change of 23%, against a bar of 9% and 39% for predicting no change", "least_change_taken_as_resolved": "26%"}, "mean bond length": {"bar": "missed, with an error in a change of 2.7% among films, against a bar of 2% and 22% for predicting no change", "least_change_taken_as_resolved": "4%"}, "mean coordination number": {"bar": "missed, with an error in a change of 13% (15% among films), against a bar of 10% and 69% for predicting no change", "least_change_taken_as_resolved": "17%"}}}, "atoms_in_the_cell": {"Al": 6, "Hf": 15, "O": 67, "Si": 4, "Ti": 10}, "density_g_per_cm3": 5.899, "youngs_modulus_gpa": 110.524, "mean_coordination": 5.486, "mean_bond_length_angstrom": 1.97, "formation_energy_ev_per_atom": -3.384, "static_dielectric_constant": 15.393, "refractive_index": 2.014, "tauc_gap_ev": 4.165, "bulk_modulus_gpa": 104.112, "shear_modulus_gpa": 41.768, "electronic_dielectric_constant": 3.91, "hse06_gap_between_levels_at_gamma_ev": 3.933, "failures": [], "structure_from_the_learned_potential": {"cubic_cell_side_angstrom": 10.877, "positions_angstrom": {"Al": [[2.821, 1.049, 4.176], [3.316, 0.029, 1.755], [0.573, 3.356, 9.724], [10.822, 7.717, 5.328], [2.299, 3.111, 1.735], [0.911, 9.366, 1.883]], "Hf": [[7.21, 7.005, 8.477], [8.917, 10.61, 6.07], [0.802, 5.791, 7.941], [4.173, 10.718, 9.734], [5.748, 1.928, 2.015], [8.55, 3.523, 7.64], [6.271, 8.014, 5.597], [3.229, 8.657, 4.44], [10.392, 6.714, 0.061], [7.438, 6.768, 2.303], [4.64, 5.332, 3.505], [10.839, 1.523, 3.06], [7.692, 0.627, 8.861], [1.66, 10.634, 6.572], [2.566, 3.324, 6.623]], "O": [[0.712, 7.613, 9.25], [8.463, 9.778, 8.024], [6.277, 7.191, 10.437], [3.711, 8.431, 9.482], [9.357, 0.028, 3.966], [7.865, 8.623, 3.081], [7.069, 9.945, 5.582], [9.216, 2.461, 1.986], [8.521, 5.344, 3.061], [2.629, 6.414, 7.811], [6.886, 0.645, 2.997], [1.15, 7.991, 0.782], [3.168, 6.989, 3.202], [10.61, 8.717, 2.976], [5.6, 3.426, 3.47], [4.789, 0.238, 0.738], [0.5, 1.68, 10.37], [1.748, 1.617, 7.008], [2.451, 9.646, 2.728], [2.885, 4.653, 2.45], [10.616, 6.163, 4.556], [4.017, 2.71, 1.141], [2.354, 10.099, 8.406], [1.462, 3.832, 8.272], [4.339, 0.702, 3.175], [0.138, 5.182, 9.77], [5.756, 1.393, 5.463], [10.842, 0.006, 1.44], [4.77, 4.13, 9.994], [10.825, 9.899, 9.839], [2.149, 3.564, 10.805], [6.762, 3.813, 6.498], [9.557, 3.082, 9.331], [6.89, 2.516, 8.773], [5.236, 5.949, 8.424], [7.547, 4.978, 8.67], [10.607, 7.38, 7.061], [0.384, 5.745, 1.713], [7.602, 6.917, 6.543], [6.104, 6.643, 4.004], [9.381, 8.725, 5.154], [3.679, 1.74, 9.505], [5.174, 9.144, 4.042], [1.029, 0.815, 4.594], [9.191, 4.57, 0.624], [5.835, 8.326, 7.675], [3.272, 10.56, 5.319], [2.15, 1.386, 2.388], [8.905, 0.756, 10.524], [8.58, 1.45, 7.095], [4.459, 3.221, 7.331], [4.321, 4.808, 5.326], [5.973, 10.7, 9.055], [3.353, 6.398, 0.386], [10.649, 10.108, 7.009], [8.806, 7.262, 0.99], [4.2, 7.673, 5.978], [0.621, 3.234, 2.179], [10.27, 3.497, 4.295], [3.325, 2.536, 4.918], [6.905, 2.65, 0.577], [1.358, 4.772, 5.876], [2.463, 10.232, 0.236], [9.054, 7.498, 9.263], [9.939, 4.643, 6.735], [5.751, 5.638, 1.604], [1.452, 8.638, 5.393]], "Si": [[10.717, 4.722, 5.264], [3.662, 3.024, 10.444], [9.236, 9.267, 3.599], [10.531, 0.384, 10.703]], "Ti": [[8.644, 2.842, 0.274], [10.109, 8.708, 8.351], [5.871, 10.864, 4.297], [9.911, 4.412, 2.352], [5.824, 3.987, 8.258], [4.169, 7.375, 7.874], [5.331, 3.144, 5.422], [5.082, 5.968, 10.792], [1.944, 8.903, 9.882], [2.218, 6.27, 1.788]]}}, "structure_relaxed_by_dft": {"cubic_cell_side_angstrom": 10.822, "positions_angstrom": {"Al": [[2.788, 1.056, 4.157], [3.3, 0.042, 1.741], [0.561, 3.332, 9.662], [10.723, 7.695, 5.181], [2.256, 3.092, 1.742], [0.883, 9.288, 1.94]], "Hf": [[7.203, 6.976, 8.465], [8.844, 10.552, 6.018], [0.818, 5.766, 7.87], [4.163, 10.652, 9.687], [5.731, 1.916, 2.01], [8.526, 3.491, 7.578], [6.272, 7.939, 5.538], [3.218, 8.597, 4.427], [10.374, 6.701, 0.021], [7.281, 6.853, 2.02], [4.632, 5.308, 3.491], [10.76, 1.545, 3.06], [7.677, 0.605, 8.819], [1.657, 10.604, 6.526], [2.604, 3.372, 6.568]], "O": [[0.753, 7.574, 9.154], [8.429, 9.691, 7.97], [6.409, 7.097, 10.675], [3.73, 8.398, 9.449], [9.292, 0.019, 3.938], [7.767, 8.641, 2.945], [6.992, 9.887, 5.58], [9.133, 2.465, 1.991], [8.349, 5.393, 2.865], [2.695, 6.294, 7.753], [6.844, 0.671, 3.058], [1.139, 7.983, 0.77], [3.163, 6.941, 3.196], [10.571, 8.626, 3.084], [5.592, 3.398, 3.481], [4.799, 0.217, 0.744], [0.479, 1.676, 10.375], [1.801, 1.632, 6.946], [2.442, 9.599, 2.721], [2.878, 4.616, 2.451], [10.482, 6.102, 4.461], [3.97, 2.657, 1.151], [2.362, 10.034, 8.352], [1.448, 3.794, 8.196], [4.299, 0.717, 3.159], [0.155, 5.152, 9.686], [5.669, 1.365, 5.54], [10.756, 10.773, 1.459], [4.734, 4.088, 9.962], [10.799, 9.845, 9.773], [2.117, 3.554, 10.756], [6.766, 3.792, 6.472], [9.516, 3.028, 9.269], [6.875, 2.493, 8.744], [5.26, 5.981, 8.566], [7.532, 4.94, 8.654], [10.569, 7.345, 6.953], [0.391, 5.747, 1.711], [7.556, 6.81, 6.542], [6.082, 6.656, 3.874], [9.206, 8.636, 5.111], [3.64, 1.715, 9.445], [5.15, 9.097, 4.007], [1.003, 0.797, 4.585], [9.194, 4.56, 0.585], [5.834, 8.278, 7.653], [3.277, 10.509, 5.289], [2.098, 1.372, 2.378], [8.852, 0.711, 10.492], [8.534, 1.439, 7.041], [4.468, 3.238, 7.327], [4.328, 4.792, 5.336], [5.967, 10.629, 9.012], [3.309, 6.367, 0.354], [10.587, 10.056, 6.933], [8.885, 7.349, 1.011], [4.214, 7.62, 5.946], [0.594, 3.254, 2.216], [10.128, 3.456, 4.309], [3.302, 2.552, 4.866], [6.866, 2.668, 0.565], [1.355, 4.785, 5.787], [2.473, 10.202, 0.224], [9.055, 7.436, 9.208], [9.917, 4.65, 6.728], [5.625, 5.459, 1.583], [1.43, 8.588, 5.339]], "Si": [[10.638, 4.697, 5.232], [3.619, 2.987, 10.399], [9.128, 9.213, 3.551], [10.472, 0.354, 10.675]], "Ti": [[8.612, 2.841, 0.269], [10.093, 8.658, 8.249], [5.787, 10.82, 4.323], [9.792, 4.459, 2.371], [5.831, 3.967, 8.277], [4.168, 7.355, 7.861], [5.342, 3.131, 5.404], [5.03, 5.916, 10.749], [1.935, 8.875, 9.847], [2.203, 6.209, 1.794]]}}, "run_times": ["melt and quench on the learned potential PET-MAD-S 1.6 (with VASP's single points, to correct its pressure), 6 runs (100 to 102 atoms): 6,930 to 21,890 s each on 4 vCPUs (AMD EPYC).", "r²SCAN+rVV10 relaxation in VASP, 6 runs (100 to 102 atoms): 427 to 6,207 s each on 16 vCPUs (AMD EPYC, Intel Xeon).", "r²SCAN response to a field in VASP, 4 runs (100 to 102 atoms): 892 to 2,267 s each on 16 vCPUs (AMD EPYC, Intel Xeon).", "r²SCAN+rVV10 force constants in VASP, 4 runs (100 to 102 atoms): 647 to 1,504 s each on 16 vCPUs (AMD EPYC, Intel Xeon).", "r²SCAN+rVV10 elastic constants in VASP, 6 runs (100 to 102 atoms): 1,078 to 1,934 s each on 16 vCPUs (AMD EPYC, Intel Xeon).", "HSE06 levels in VASP, 4 runs (100 to 102 atoms): 191 to 322 s each on 16 vCPUs (AMD EPYC, Intel Xeon).", "r²SCAN optical spectrum in VASP, 4 runs (100 to 102 atoms): 603 to 1,036 s each on 16 vCPUs (AMD EPYC, Intel Xeon)."]}